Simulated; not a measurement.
{"formula": "Ti12PdAl3", "space_group": "P4/mmm", "property": "a calculation that gave no result", "of": {"calculation": "magnetocrystalline anisotropy", "settings": {"functional": "r2SCAN", "self-consistent": false}}, "method": {"name": "magnetocrystalline anisotropy, for the crystal as relaxed in r²SCAN", "program": "dft"}, "caution": "The crystal's structure or ground state is in some doubt; see the notes after the results.", "structure": {"cell": {"a": 4.027, "c": 16.27}, "sites": [["Ti", "1a", 0, 0, 0], ["Ti", "1b", 0, 0, 0.5], ["Ti", "2g", 0, 0, 0.2483], ["Ti", "4i", 0, 0.5, 0.1262], ["Ti", "4i", 0, 0.5, 0.3755], ["Pd", "1c", 0.5, 0.5, 0], ["Al", "1d", 0.5, 0.5, 0.5], ["Al", "2h", 0.5, 0.5, 0.2492]], "relaxed_in": "r²SCAN", "starting_structure": "a calculated one from the Alexandria database"}, "ground_state": {"method": "r²SCAN", "program": "dft", "energy_above_hull_meV_per_atom": 52, "magnetic_order": "antiferromagnetic", "kind_of_order_is_decided_in_this_method": false}, "notes_on_the_results": {"notes": ["The anisotropy is not settled, since the spins' response to spin–orbit coupling could not be solved.", "The remaining notes are on the crystal's structure and ground state.", "The magnetic order is undecided, since the lowest states are too close to rank with confidence. DFT often gives a metal weak moments that the real one lacks, so this one's may not be real."]}, "run_times": {"this_calculation": ["r²SCAN single point with force-theorem magnetic anisotropy, stopped by an error (16 atoms, 243 k-points, spin-polarised): 99 s on 16 vCPUs (Intel Xeon)."]}}